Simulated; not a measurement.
{"formula": "Mg2Ga4Ge", "space_group": "I4/mmm", "property": "orbital make-up of the electronic states", "method": {"name": "r²SCAN, with Löwdin's projections of the states", "program": "our DFT code", "known_error": "In our tests on 61 crystals, our DFT code and VASP agreed within 0.05 eV on a centre and 1 point on a share nine times in ten, but another choice of orbitals often changes a share by 10 to 60% of itself, and typically moves a centre by 0.1 eV, or by 0.3 for an early metal's d and 0.7 for a metal's p."}, "notes": ["Our DFT code projects the states on free atoms' orbitals, made orthogonal by Löwdin's method, and our own script averages over energy, so counts and shares are approximate.", "A shell's centre is the mean energy of the middle 80% of its filled states, over all its element's atoms, and its marks are the means around their 10% and 90% points. Its count includes its share of the bonds, so a formally empty shell has one too.", "Energies are from the Fermi level, and states are counted down to −17 eV. A shell may have gaps between its marks, so its centre is a mean and needn't be a level. Weight in a distant band can pull a mark far out, and the centre too.", "Densities of states are of both spins, and are converged to about 5%, except beside narrow peaks and in dips. Those at the Fermi level are averaged over about 0.1 eV, so beside a steep edge they take in its tail.", "The rest of the states lies in shells that aren't named, such as most elements' outer s, or in no orbital, as between the atoms. Most metals' empty p shells aren't projected on, so their neighbours' counts and shares take in part of that weight."], "values": {"filled_shells": {"Ga 4s": {"electrons_per_atom": 1.2, "centre_eV": -6.62, "lower_mark_eV": -10.1, "upper_mark_eV": -2.1}, "Ga 4p": {"electrons_per_atom": 2.4, "centre_eV": -3.62, "lower_mark_eV": -8.6, "upper_mark_eV": -0.8}, "Ge 4s": {"electrons_per_atom": 1.5, "centre_eV": -8.52, "lower_mark_eV": -11.2, "upper_mark_eV": -2.6}, "Ge 4p": {"electrons_per_atom": 3.0, "centre_eV": -3.62, "lower_mark_eV": -7.8, "upper_mark_eV": -1.1}}, "states_at_the_fermi_level_per_eV_per_atom": 0.22, "mean_states_per_eV_per_atom_in_ranges_from_the_fermi_level": {"−1.5 to 0 eV": 0.3, "−0.3 to 0 eV": 0.22, "0 to 0.3 eV": 0.23, "0 to 1.5 eV": 0.32}, "shares_at_the_fermi_level_percent": {"Ga 4p": 55, "Ga 4s": 17, "Ge 4p": 9, "Ge 4s": 7, "the rest": 13}, "states_at_the_fermi_level_per_eV_per_atom_of_its_element": {"Ga 4s": 0.064, "Ga 4p": 0.21, "Ge 4s": 0.1, "Ge 4p": 0.13}}, "structure": {"cell": {"a": 8.736, "c": 6.91}, "sites": [["Mg", "8h", 0.2023, 0.2023, 0], ["Ga", "16n", 0, 0.3015, 0.3154], ["Ge", "4e", 0, 0, 0.2057]], "relaxed_in": "r²SCAN", "starting_structure": "a calculated one, made by putting other elements into a structure from the Materials Project or the Crystallography Open Database and relaxing it with the learned potential PET-OMat"}, "ground_state": {"method": "r²SCAN", "program": "our DFT code", "energy_above_hull_meV_per_atom": 56, "magnetic_order": "none"}, "notes_on_the_results": {"notes": ["Within 1.5 eV of the Fermi level the density of states, per eV and atom and averaged over about 0.1 eV, is highest (0.39) at +1.20 eV. Within 1.5 eV of the Fermi level it is lowest (0.22) at −0.15 eV."]}, "run_times": {"this_property": ["Our DFT code, r²SCAN single point with density of states (14 atoms, 7×7×7 k-mesh, 12×12×12 k-mesh for the density of states): 22 s on 16 vCPUs (AMD EPYC)."]}}